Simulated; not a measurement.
{"formula": "CaIrZnSn", "space_group": "C2/m", "property": "Bader charges", "method": {"name": "r²SCAN, with Bader's analysis of the density", "program": "our DFT code", "known_error": "In our tests on over 100 crystals, our DFT code's and VASP's mean charges of an element differed by 0.01 e in the median, and by about 0.3 e at most, in perchlorates, where our DFT code's match a calculation with all the electrons."}, "notes": ["A Bader charge is not an oxidation state: in a salt it's usually smaller, and in an alloy it also counts how the atoms share the space.", "Our own script averages the atoms' charges, and gives any maximum of the density on a bond between two like atoms of a non-metal or metalloid to those atoms.", "Electrons between the atoms, as in an electride, count as an atom's unless the density has a maximum there.", "The values leave out spin–orbit coupling."], "structure": {"cell": {"a": 10.744, "b": 4.313, "c": 7.295, "beta": 90.58}, "sites": [["Ca", "4i", 0.0668, 0, 0.2646], ["Ir", "4i", 0.2129, 0, 0.751], ["Zn", "4i", 0.3216, 0, 0.446], ["Sn", "4i", 0.3578, 0, 0.0586]], "relaxed_in": "r²SCAN", "starting_structure": "a calculated one from the Open Quantum Materials Database"}, "values": {"mean_charges_e": {"Ca": 1.4, "Ir": -1.6, "Zn": 0.04, "Sn": 0.15}, "mean_basin_volumes_Å3": {"Ca": 14.4, "Ir": 27.5, "Zn": 18.5, "Sn": 24.1}}, "ground_state": {"method": "r²SCAN", "program": "our DFT code", "energy_above_hull_meV_per_atom": 46, "magnetic_order": "none"}, "run_times": {"this_property": ["Our DFT code, r²SCAN single point with Bader charges (8 atoms, 540 k-points): 10 s on 16 vCPUs (AMD EPYC)."]}}